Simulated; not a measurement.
{"material": "amorphous SiO₂/largely crystalline HfO₂ with an oxide layer of Th, at 3.6×10¹⁴ cations/cm²", "family": "thinner and thicker dipole layers between amorphous silica and largely crystalline hafnia", "design": {"dopant": "Th", "codopant": null, "share": 50, "cations": 4}, "added_cations_1e14_per_cm2": {"Th": 3.63}, "method": "Learned potentials made this structure. NEP89 quenched the two films, and PET-MAD relaxed them, and then, with every mass set to 25 u, melted the middle of the stack at 5000 K, held it at 3200 K for 4.5 ps, cooled it to 1400 K in 9 ps and then to 100 K, and relaxed it. r²SCAN at 500 eV (PAW, Γ point, dipole correction) then relaxed it for up to 12 steps, towards 0.12 eV/Å. Atoms tagged 0 stayed where the potentials put them, and those tagged 2 moved as one body. The undoped stacks' and crystalline oxides' values were calculated beforehand in the DFT code, with the same PAW files. A threshold shift is the vacuum step of a blank, which is the same stack with a layer of HfO₂, less this stack's. The blank's layer has as many cations as this one. What HSE06 adds to the blank is taken from a blank with eight. No cell was tested for whether bonds still join the silica to the hafnia.", "check_against_measurements": "At this dose the method failed its check. With La, Al and Y, mean shifts from the blank were 0.165 V off, where predicting no shift gives 0.166, though the three came out in the measured order. From the stack with no layer, which wasn't the check's zero, they were 0.05 V off. The measured values were interpolated or scaled from other doses, and the other elements and quantities are unchecked at this one. No measured shift was compared for Th.", "limits": "There is no silicon channel, gate metal or fixed charge, and the layer was put at the interface by hand. The potentials have no explicit long-range electrostatics. PET-MAD's energies favour large dipoles more than r²SCAN's do, so it probably exaggerates differences between layers. The slab's free faces can set its gap. The melt's height is fixed by an assumed volume for each oxide, which the added thickness mostly repeats.", "note": "This is one small glass. Its step scatters from glass to glass by 0.6 to 1.2 V, depending on the layer, so only the mean of many is a prediction. A state's shares are as the DFT code divides it among the atoms, and another division would give other shares.", "zero_of_the_shifts": "The blank only adds HfO₂ to HfO₂, which should shift nothing, yet its vacuum step lies 0.21 ± 0.05 V from that of the stack with no layer, for an unknown cause. So the zero of these shifts is unsure by about that much, and those from the blank were mostly more negative than the measured ones.", "threshold_shift_of_all_cells_V": {"mean": -0.391, "standard_error": 0.071, "cells": 128, "mean_from_the_stack_with_no_layer": -0.178}, "r2SCAN": {"vacuum_step_hafnia_less_silica_eV": -0.706, "slab_gap_eV": 4.378, "highest_filled_state_shares": {"O": 0.95, "Si": 0.01, "Hf": 0.04, "Th": 0.0}, "lowest_empty_state_shares": {"O": 0.42, "Si": 0.04, "Hf": 0.32, "Th": 0.23}, "threshold_shift_V": -0.966, "largest_force_left_eV_per_angstrom": 0.117, "dopants": {"Th": {"effective_coordination_number": 4.61, "oxygen_bond_angstrom": 2.284, "share_of_its_oxygens_on_Si": 0.39, "share_of_its_oxygens_on_Hf": 0.61}}, "Si_O_Si_bridges": 40, "oxygens_on_one_Si": 16, "O_O_bonds": 0}, "structure_from_the_learned_potentials": {"cell_angstrom": [10.5, 10.5, 28.0], "elements": "O Si O O O O O O O O O O O Si Si Si O O Si Si O O O O Si Si O Si Si O Si O Si O O O O Si O Si Si O O O Si O O O O O Si O O O O O O O Si O Si O Si O O Si Si Si Si O O O Hf O O Hf Hf O O O O O O O O O O O O Hf O O O Hf O Hf O O O O O O Hf O Hf O O Hf Hf Hf O O Hf O O O Hf Hf O O O O Hf O Hf Hf O Hf O Hf O Hf O O Hf Hf O O O Hf O O O Hf Th O Th O O O Th O Th O O O", "tags": "011001110001000011001101111100011001001110000010100101100001111000110011111211222221112122211112112122211122112122221122112121221122211222111212111111111111", "positions_angstrom": [[9.02, 7.674, 6.174], [8.526, 8.407, 12.175], [3.804, 7.893, 10.345], [6.569, 7.898, 8.784], [5.704, 0.952, 7.826], [7.627, 1.346, 14.672], [8.19, 6.894, 12.656], [2.476, 1.445, 10.196], [7.184, 9.766, 6.236], [5.627, 4.313, 5.608], [6.888, 3.154, 7.493], [9.182, 4.0, 12.782], [9.786, 10.264, 6.134], [10.114, 6.482, 6.512], [3.222, 9.884, 6.454], [6.782, 3.162, 5.865], [7.556, 8.2, 15.076], [8.864, 8.356, 17.184], [4.653, 4.762, 6.874], [9.652, 3.538, 6.149], [5.626, 6.005, 10.478], [1.367, 7.132, 10.893], [3.261, 10.345, 8.007], [5.56, 2.734, 9.913], [4.556, 6.891, 11.352], [2.26, 7.927, 9.81], [1.789, 9.458, 9.806], [9.183, 8.238, 15.619], [9.175, 4.836, 8.771], [6.327, 1.685, 5.374], [5.993, 0.391, 6.302], [6.963, 10.244, 10.051], [3.626, 7.697, 17.74], [0.166, 2.249, 6.007], [3.303, 5.57, 6.45], [0.789, 5.33, 12.559], [5.41, 5.811, 7.84], [2.508, 6.942, 6.866], [7.202, 9.506, 12.554], [5.201, 2.642, 11.523], [7.666, 8.93, 9.414], [2.224, 7.022, 8.459], [3.272, 8.268, 6.374], [9.987, 6.098, 8.104], [8.67, 9.215, 6.665], [1.891, 0.118, 5.833], [8.488, 8.2, 10.574], [4.352, 3.371, 7.711], [5.74, 1.165, 11.942], [10.084, 5.055, 5.702], [0.534, 0.724, 6.537], [9.842, 4.505, 10.246], [1.067, 7.062, 6.155], [1.804, 0.751, 12.859], [5.91, 3.87, 12.364], [8.748, 9.251, 8.286], [8.274, 3.358, 5.293], [9.363, 3.619, 7.732], [5.638, 2.512, 8.299], [3.623, 2.716, 12.009], [7.099, 0.374, 11.548], [3.403, 5.972, 12.133], [10.44, 4.181, 11.725], [4.597, 10.316, 5.734], [0.81, 0.624, 8.166], [6.348, 6.304, 9.04], [2.203, 1.874, 11.772], [1.838, 6.578, 12.338], [2.168, 0.381, 9.056], [7.698, 5.417, 9.035], [8.402, 1.246, 11.789], [0.896, 2.879, 11.728], [5.748, 8.733, 14.069], [9.733, 9.259, 12.707], [7.339, 5.715, 17.965], [2.034, 0.624, 22.274], [1.934, 9.996, 18.523], [1.836, 3.438, 17.068], [3.783, 7.023, 22.706], [3.783, 9.83, 22.647], [7.282, 9.832, 22.654], [7.285, 1.773, 22.705], [3.783, 4.581, 22.652], [7.275, 8.669, 19.138], [7.417, 3.434, 19.098], [3.654, 8.632, 19.097], [9.023, 4.627, 20.698], [5.647, 2.597, 17.309], [9.032, 7.349, 20.891], [9.032, 0.627, 22.277], [5.532, 9.875, 20.693], [5.182, 5.148, 16.683], [10.22, 9.429, 15.175], [5.683, 9.792, 18.493], [3.111, 6.232, 18.08], [2.034, 5.875, 22.279], [0.238, 5.629, 17.745], [2.316, 5.278, 14.958], [9.022, 9.876, 20.692], [0.15, 2.407, 15.073], [7.281, 4.583, 22.66], [5.532, 4.627, 20.697], [5.534, 0.626, 22.278], [5.24, 7.844, 17.442], [5.726, 4.269, 18.448], [7.239, 0.584, 18.572], [3.783, 1.771, 22.704], [0.284, 3.212, 21.179], [0.152, 2.014, 17.227], [1.868, 4.765, 18.59], [2.031, 4.623, 20.696], [0.302, 0.702, 18.761], [3.785, 8.461, 21.176], [2.034, 2.096, 20.887], [5.533, 7.348, 20.893], [2.031, 9.872, 20.691], [7.502, 5.083, 12.9], [9.038, 4.69, 18.543], [0.281, 9.831, 22.644], [0.284, 7.023, 22.704], [9.094, 0.738, 16.901], [0.366, 8.733, 19.052], [0.284, 8.46, 21.174], [5.942, 10.276, 16.475], [7.283, 3.216, 21.181], [9.034, 9.823, 18.564], [7.285, 7.025, 22.707], [3.784, 3.212, 21.178], [0.219, 3.411, 19.081], [3.547, 2.16, 17.169], [0.285, 1.772, 22.703], [9.032, 5.877, 22.282], [5.536, 2.099, 20.893], [9.719, 6.753, 15.232], [6.566, 6.661, 16.327], [5.534, 5.876, 22.282], [9.033, 2.1, 20.89], [0.282, 4.581, 22.65], [9.229, 3.575, 16.906], [7.118, 1.322, 16.621], [3.744, 3.541, 18.878], [2.033, 7.346, 20.889], [6.992, 5.223, 14.722], [7.283, 8.466, 21.179], [9.506, 0.935, 13.754], [1.866, 7.695, 13.474], [0.254, 4.815, 15.378], [4.136, 9.792, 14.193], [2.599, 8.625, 16.855], [5.425, 7.63, 12.445], [2.07, 9.591, 14.624], [3.87, 0.559, 18.405], [4.337, 4.688, 14.569], [1.898, 0.79, 16.728], [5.075, 7.101, 14.958], [3.923, 2.736, 15.295]]}, "structure_after_r2SCAN": {"cell_angstrom": [10.5, 10.5, 28.0], "elements": "O Si O O O O O O O O O O O Si Si Si O O Si Si O O O O Si Si O Si Si O Si O Si O O O O Si O Si Si O O O Si O O O O O Si O O O O O O O Si O Si O Si O O Si Si Si Si O O O Hf O O Hf Hf O O O O O O O O O O O O Hf O O O Hf O Hf O O O O O O Hf O Hf O O Hf Hf Hf O O Hf O O O Hf Hf O O O O Hf O Hf Hf O Hf O Hf O Hf O O Hf Hf O O O Hf O O O Hf Th O Th O O O Th O Th O O O", "tags": "011001110001000011001101111100011001001110000010100101100001111000110011111211222221112122211112112122211122112122221122112121221122211222111212111111111111", "positions_angstrom": [[9.02, 7.674, 6.174], [8.632, 8.267, 12.111], [3.854, 7.922, 10.272], [6.569, 7.898, 8.784], [5.704, 0.952, 7.826], [7.918, 1.168, 14.555], [8.244, 6.751, 12.556], [2.627, 1.445, 10.134], [7.184, 9.766, 6.236], [5.627, 4.313, 5.608], [6.888, 3.154, 7.493], [9.424, 3.841, 12.782], [9.786, 10.264, 6.134], [10.114, 6.482, 6.512], [3.222, 9.884, 6.454], [6.782, 3.162, 5.865], [7.85, 7.918, 14.96], [9.172, 7.911, 17.04], [4.653, 4.762, 6.874], [9.652, 3.538, 6.149], [5.685, 6.037, 10.495], [1.45, 7.134, 10.91], [3.261, 10.345, 8.007], [5.616, 2.698, 9.91], [4.641, 6.988, 11.327], [2.298, 7.94, 9.805], [1.784, 9.465, 9.809], [9.466, 7.88, 15.46], [9.175, 4.836, 8.771], [6.327, 1.685, 5.374], [5.993, 0.391, 6.302], [6.975, 10.18, 10.081], [3.884, 7.316, 17.544], [0.166, 2.249, 6.007], [3.303, 5.57, 6.45], [0.973, 5.215, 12.432], [5.41, 5.811, 7.84], [2.508, 6.942, 6.866], [7.418, 9.45, 12.589], [5.323, 2.569, 11.518], [7.679, 8.893, 9.412], [2.224, 7.022, 8.459], [3.272, 8.268, 6.374], [9.987, 6.098, 8.104], [8.67, 9.215, 6.665], [1.891, 0.118, 5.833], [8.517, 8.106, 10.515], [4.352, 3.371, 7.711], [5.866, 1.111, 11.974], [10.084, 5.055, 5.702], [0.534, 0.724, 6.537], [9.862, 4.457, 10.233], [1.067, 7.062, 6.155], [1.957, 0.639, 12.73], [6.07, 3.785, 12.332], [8.748, 9.251, 8.286], [8.274, 3.358, 5.293], [9.363, 3.619, 7.732], [5.638, 2.512, 8.299], [3.75, 2.668, 12.01], [7.208, 0.296, 11.563], [3.554, 5.961, 12.051], [10.59, 4.09, 11.646], [4.597, 10.316, 5.734], [0.81, 0.624, 8.166], [6.348, 6.304, 9.04], [2.354, 1.81, 11.716], [1.988, 6.497, 12.298], [2.168, 0.381, 9.056], [7.698, 5.417, 9.035], [8.533, 1.165, 11.686], [1.03, 2.784, 11.616], [5.978, 8.606, 14.147], [9.929, 9.032, 12.562], [7.639, 5.337, 17.824], [2.328, 0.19, 22.087], [2.214, 9.585, 18.368], [2.116, 3.04, 16.904], [4.077, 6.589, 22.519], [4.077, 9.396, 22.46], [7.576, 9.398, 22.467], [7.579, 1.339, 22.518], [4.078, 4.146, 22.465], [7.552, 8.243, 18.939], [7.709, 3.026, 18.908], [3.927, 8.206, 18.922], [9.318, 4.193, 20.511], [5.932, 2.224, 17.13], [9.326, 6.914, 20.703], [9.327, 0.192, 22.09], [5.826, 9.441, 20.506], [5.495, 4.831, 16.54], [10.469, 9.101, 15.054], [5.974, 9.399, 18.302], [3.38, 5.837, 17.858], [2.328, 5.44, 22.092], [0.51, 5.218, 17.576], [2.507, 4.929, 14.762], [9.316, 9.441, 20.505], [0.432, 2.025, 14.94], [7.575, 4.148, 22.473], [5.826, 4.192, 20.51], [5.829, 0.191, 22.091], [5.487, 7.501, 17.216], [6.023, 3.883, 18.266], [7.502, 0.182, 18.415], [4.077, 1.337, 22.517], [0.578, 2.777, 20.991], [0.427, 1.628, 17.104], [2.156, 4.363, 18.41], [2.325, 4.188, 20.509], [0.597, 0.296, 18.618], [4.079, 8.026, 20.988], [2.328, 1.662, 20.7], [5.828, 6.914, 20.706], [2.325, 9.437, 20.504], [7.737, 4.899, 12.856], [9.314, 4.305, 18.387], [0.575, 9.396, 22.457], [0.578, 6.589, 22.517], [9.382, 0.344, 16.78], [0.658, 8.315, 18.867], [0.578, 8.025, 20.987], [6.335, 9.876, 16.233], [7.578, 2.782, 20.994], [9.317, 9.404, 18.384], [7.579, 6.59, 22.52], [4.078, 2.777, 20.991], [0.507, 3.0, 18.899], [3.841, 1.786, 16.987], [0.579, 1.337, 22.516], [9.326, 5.443, 22.094], [5.83, 1.664, 20.705], [9.942, 6.387, 15.032], [6.92, 6.337, 16.198], [5.829, 5.442, 22.095], [9.328, 1.665, 20.703], [0.576, 4.147, 22.462], [9.478, 3.17, 16.757], [7.442, 0.987, 16.476], [4.032, 3.146, 18.69], [2.328, 6.911, 20.702], [7.363, 4.911, 14.687], [7.577, 8.031, 20.991], [9.747, 0.68, 13.547], [2.035, 7.53, 13.498], [0.469, 4.421, 15.228], [4.358, 9.638, 14.361], [2.834, 8.25, 16.7], [5.438, 7.869, 12.354], [2.266, 9.45, 14.581], [4.188, 0.14, 18.186], [4.556, 4.448, 14.481], [2.169, 0.418, 16.59], [5.445, 6.775, 14.744], [4.192, 2.435, 15.153]]}, "run_times": ["melt and quench of 2 cells with the learned potential PET-MAD, 64 runs (156 atoms): 2,173 to 4,870 s each on 4 vCPUs (AMD EPYC, Intel Xeon).", "r²SCAN relaxation, 128 runs (156 atoms): 116 to 802 s each on 16 vCPUs (AMD EPYC, Intel Xeon).", "HSE06 single point, 4 runs (156 atoms): 356 to 681 s each on 16 vCPUs (AMD EPYC, Intel Xeon)."]}